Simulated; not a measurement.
{"formula": "CsCa(N3)3·H2O", "space_group": "P-1", "property": "point defect", "of": {"defect": "H vacancy", "site": ["H", "2i", 0.026, 0.5419, 0.3113]}, "method": {"name": "r²SCAN supercell at one k-point, searched from several starting structures in PBEsol, corrected for its size, and set against HSE06's band edges", "program": "VASP 6.6.1, with our DFT code for the band edges and the permittivity, and pydefect 0.10.1 for the correction", "known_error": "This sort of defect wasn't checked systematically, but donors' levels deeper than 0.1 eV were 0.4 eV from measured ones on average, and anion vacancies' 0.6 eV, and localised holes were up to 0.8 eV too deep; formation energies were 0.5 eV off for Schottky and Frenkel pairs, nearly all in halides, and a like calculation of neutral oxygen vacancies was 0.8 eV off."}, "notes": ["The remaining notes are on the crystal's structure and ground state.", "r²SCAN makes azides too stable beside N₂. So an azide can seem stable though the real one would release energy by giving off N₂.", "The gap in r²SCAN is typically 20 to 30% too narrow, by our tests."], "caution": "Some of these results are doubtful; see the notes after them.", "values": {"host_band_gap_eV": 5.41, "stable_charges": [0, -1], "further_charges_may_be_stable": true, "transition_levels": [{"charges": "0/-1", "above_valence_band_eV": 2.38, "below_conduction_band_eV": 3.03, "kind": "hole localised at the defect"}], "formation_energy_with_fermi_level_at_valence_band_top_eV": {"+1": 1.4, "0": 1.4, "-1": 3.77}, "formation_energy_with_fermi_level_in_mid_gap_eV": 1.07, "growth_for_these_energies": {"chemical_potentials_from_elements_at_0_K_eV": {"H": -0.47}, "in_equilibrium_with": ["the phases into which the crystal would decompose, in its place", "solid CsN₃ from the Materials Project", "solid Cs(NH₃)NH₂ from the Materials Project"]}, "unpaired_electrons": {"0": 1, "-1": 0}, "capture_of_a_carrier": {"charge_before": 0, "captures": "electron", "zero_phonon_line_eV": 3.03, "relaxation_energy_eV": 1.25, "mean_phonon_energy_meV": 72, "huang_rhys_factor": null, "classical_barrier_to_nonradiative_capture_eV": 0.63, "emission_peak_if_radiative_eV": 1.78, "emission_width_at_300_K_eV": 0.75}}, "structure": {"cell": {"a": 6.835, "b": 7.569, "c": 8.793, "alpha": 71.24, "beta": 82.72, "gamma": 80.39}, "sites": [["Cs", "2i", 0.2424, 0.1806, 0.0956], ["Ca", "2i", 0.3097, 0.1871, 0.6], ["O", "2i", 0.1075, 0.4019, 0.7208], ["N", "2i", 0.0408, 0.8172, 0.4472], ["N", "2i", 0.1852, 0.8664, 0.4661], ["N", "2i", 0.2297, 0.6192, 0.893], ["N", "2i", 0.2559, 0.7743, 0.8705], ["N", "2i", 0.2799, 0.9313, 0.8504], ["N", "2i", 0.3077, 0.436, 0.3387], ["N", "2i", 0.3326, 0.9187, 0.4826], ["N", "2i", 0.3905, 0.5704, 0.2908], ["N", "2i", 0.4709, 0.7044, 0.2421], ["H", "2i", 0.026, 0.5419, 0.3113], ["H", "2i", 0.1565, 0.4909, 0.7612]], "relaxed_in": "r²SCAN", "starting_structure": "a measured one from the Crystallography Open Database"}, "ground_state": {"method": "r²SCAN", "program": "our DFT code", "energy_above_hull_meV_per_atom": 206, "magnetic_order": "none"}, "notes_on_the_results": {"notes": ["Charges from +3 to −1 were calculated, in a supercell of 84 atoms whose images lie 10.4 Å apart. There, at one mean-value k-point, away from Γ, VASP relaxed about 22 defect structures with PBEsol, and then, with r²SCAN, the best at each charge that the defect held. A relaxation stops, often at its first step in the second functional, once it is predicted to gain under 4 meV more in the first or 8 meV in the second, and that gain is counted. One that runs out of steps may have up to 50 meV left. The size correction (after Kumagai and Oba) uses a static permittivity of 4.9 to 8.2 by axis. Of two sites it is on the one that is lowest at a charge of +1, by 0.81 eV in PBEsol. Its other charges were started only there, and on another site its levels may differ.", "Aligned by the mean electrostatic potential, HSE06's valence-band top lies 0.48 eV below r²SCAN's, and its conduction-band bottom 0.39 eV above r²SCAN's, whose gap is 4.53 eV with the supercell's settings. Unless it is said below, a deep level stays put while those edges move, so its depth changes by that edge's shift.", "At the level (0/−1) the hole is localised on a single O (one with 1 Ca, 1 Cs and 1 H neighbours). Its energy is taken from the orbital that it empties, in the distorted cell with that orbital filled, since r²SCAN would spread it out, and moves with the valence-band top from r²SCAN to HSE06. It isn't known whether the defect can turn positive, since no starting structure put a second hole into the first one's distortion.", "At a charge of −1, its nearest O (at first 0.98 Å away) moves about 0.25 Å outwards. At a charge of 0 the defect has the localised hole. 80% of its orbital is on one O, with 12% in all on two N nearby. The O's bond to H, of 0.96 Å, lengthens by 0.01 Å, its bond to Ca, of 2.14 Å, lengthens by 0.19 Å, and its bond to Cs, of 2.88 Å, lengthens by 0.33 Å. The O moves 0.40 Å relative to those neighbours.", "At a charge of +1 it or the atoms near it can rearrange, but the best such structure that was found misses being stable by 0.00 eV where it comes nearest: one N atom nearby moves 1.0 Å towards the site, and then has 1 N at 1.24 Å and 1 O at 1.43 Å, while 2 other N atoms move 0.6 to 0.8 Å towards the site.", "By these energies the crystal can't form from H₂, N₂ and O₂ at 1000 K and 1 bar (−0.71 eV for H, −1.03 eV for N and −1.10 eV for O), so, of the growths that its competing phases allow, the one that needs the least of those gases is taken, whether or not it is the best. These energies put the crystal 198 meV per atom above its competing phases of other formulas, so it is taken as level with them, which narrows the chemical potentials' range or fixes them.", "At a charge of 0 the defect can capture an electron from the conduction-band bottom, which frees 3.03 eV. The atoms then move, and give 1.25 eV to phonons, so the emission peaks at 1.78 eV. Of that relaxation, 0.41 eV is the correction for the cell's size, mostly for the ions' polarisation beyond it. The motion and its forces are only those within the cell. By the forces that set off that motion, the phonons' mean energy is 72 meV, and so the Huang–Rhys factor is 17. That makes the band 0.71 eV wide at half its height in the cold, and 0.75 eV at 300 K. The two states' parabolas cross 0.63 eV up, which is the classical barrier to capture without light. Any error in HSE06's gap passes into these energies. Stiff modes rule the phonons' mean energy, and far softer ones may rule the atoms' motion, so that Huang–Rhys factor can't be trusted. The electron is taken from its band's edge, though by this method it first traps itself in this crystal, by at least 1.43 eV, which would lower the zero-phonon line by as much. In our tests in GaN, this method's emission peaks were 0.15 to 0.9 eV too low.", "By this method a hole also traps itself in the perfect crystal, by 0.83 eV, so no more than the rest of its depth binds it to the defect.", "With the Fermi level less than 1.63 eV below the conduction-band bottom its energy is below zero, so it would form until it had pushed the Fermi level back. No growth is in equilibrium with so unstable a crystal. Its own atoms' chemical potentials are on average 0.20 eV higher than those that are used, and one element's may be many times that, which would shift the formation energies, but not the levels.", "Only the nearest neighbours are listed, so longer bonds may be left out. HSE06 often makes so wide a gap too narrow, by a few tenths of an eV or, in the widest, by over 2 eV, so levels may lie further from one edge or both than is given, and one just inside the true gap may be missed. The edges' error also passes into the formation energies of charged states, and of those with a shallow or localised carrier.", "At positive charges the search also started with the atom that has lost its H bonded to a neighbouring one. The sites were compared without such starts, which only the reported one had. Where that left a charge with several likely forms, r²SCAN relaxed each, and chose among them. A lower form that none of the starts leads to isn't ruled out."]}, "run_times": {"this_property": ["Our DFT code, r²SCAN single point (28 atoms, 24 k-points): 19 s on 4 vCPUs (AMD EPYC).", "Our DFT code, HSE06 single point with band energies (28 atoms, 18 k-points, bands at 2 k-points): 2.5 min on 16 vCPUs (AMD EPYC).", "Our DFT code, r²SCAN single point with band energies (28 atoms, 48 k-points, bands at 4 k-points): 9 s on 16 vCPUs (AMD EPYC).", "Our DFT code, r²SCAN DFPT Γ-point phonons, permittivity and Born charges with their ground state (28 atoms, 24 k-points, further k-points of its own for the field's response): 71 s on 16 vCPUs (AMD EPYC).", "pydefect, finite-size charge corrections, 35 runs: 2 to 8 s each on 4 vCPUs, summing to 2.5 min.", "Its runs, timed or not, include those on the perfect crystal, and any on an element, but not those behind its hull of competing phases."]}}